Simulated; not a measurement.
{"formula": "Ag3TaSe4", "space_group": "P-43m", "property": "dielectric response", "method": {"name": "r²SCAN perturbation theory for the field, and r²SCAN+rVV10 finite displacements for the vibrations, at 0 K", "program": "dft", "known_error": "In our tests against measurements, in r²SCAN, electronic permittivities over 5, in transition metals' compounds, were typically 16% too high (12 crystals), and static ones under 20 in those compounds were 13% off (10, mostly measured at room temperature)."}, "notes": ["The indices and the reflectance, at normal incidence, hold well below the gap and above the vibrations, and the polarisability is by Clausius and Mossotti's relation.", "Tensors have x along a and y in the plane of a and b, and a Born tensor is that of the atom at its site's listed position, with a row for each direction of the field.", "The listed frequencies are harmonic, at Γ and transverse, with each degenerate set given once. Stability away from Γ wasn't calculated.", "The static permittivity is for a cell that keeps its shape, so it leaves out any part from a piezoelectric strain.", "The values leave out spin–orbit coupling.", "The remaining notes are on the crystal's structure and ground state.", "r²SCAN+rVV10 puts Cu's and Ag's filled d levels too high, so such a compound's gap is typically 0.6 to 1.1 eV too narrow, and can close."], "structure": {"cell": {"a": 6.152}, "sites": [["Ag", "3c", 0, 0.5, 0.5], ["Ta", "1b", 0.5, 0.5, 0.5], ["Se", "4e", 0.2679, 0.2679, 0.2679]], "relaxed_in": "r²SCAN+rVV10", "starting_structure": "a calculated one, made by putting other elements into a structure from the Materials Project or the Crystallography Open Database and relaxing it with the learned potential PET-OMat"}, "values": {"static_permittivity": 5.53, "electronic_permittivity": 5.17, "ionic_permittivity": 0.35, "refractive_index": 2.27, "principal_refractive_indices": [2.274, 2.274, 2.274], "birefringence": 0.0, "reflectance_below_the_gap": 0.151, "electronic_polarisability_Å3_per_formula_unit": 32.3, "static_permittivity_tensor": [[5.53, 0, 0], [0, 5.53, 0], [0, 0, 5.53]], "electronic_permittivity_tensor": [[5.17, 0, 0], [0, 5.17, 0], [0, 0, 5.17]], "born_charges_e": [{"site": "Ag", "mean": 0.46, "tensor": [[0.45, 0, 0], [0, 0.46, 0], [0, 0, 0.46]]}, {"site": "Ta", "mean": 1.74}, {"site": "Se", "mean": -0.78, "tensor": [[-0.78, -0.45, -0.45], [-0.45, -0.78, -0.45], [-0.45, -0.45, -0.78]]}], "infrared_active_frequencies_cm-1": [99, 102, 182, 250], "permittivity_that_each_adds": [0.11, 0.0, 0.03, 0.22], "other_optical_frequencies_cm-1": [33, 164, 173, 231], "highest_polar_longitudinal_frequency_cm-1": 255}, "ground_state": {"method": "r²SCAN+rVV10", "program": "dft", "energy_above_hull_meV_per_atom": 11, "magnetic_order": "none"}, "notes_on_the_results": {"notes": ["Of the 0.35 that the ions add to the mean permittivity, 0.22 comes from the vibration at 250 cm⁻¹ (kinetic energy 58% Se and 38% Ta), 0.11 from that at 99 cm⁻¹ (40% Ag, 33% Se and 28% Ta) and 0.03 from that at 182 cm⁻¹ (69% Se and 29% Ag). The polar vibrations' mean frequency, weighted by what each adds and taken over inverse squares, is 151 cm⁻¹.", "The lowest optical vibration's kinetic energy is 73% Ag and 27% Se, and the highest one's 58% Se and 38% Ta."]}, "run_times": {"this_property": ["r²SCAN+rVV10 finite-difference Γ-point phonons with their ground state (8 atoms, 54 k-points): 17 s on 16 vCPUs (AMD EPYC).", "r²SCAN DFPT permittivity and Born charges with their ground state (8 atoms, 54 k-points, further k-points of its own for the field's response): 26 s on 4 vCPUs (AMD EPYC).", "Together these used 6.3 vCPU-minutes."]}}